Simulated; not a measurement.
{"formula": "K2Mn3V2O8(CO3)", "space_group": "P6_3/m", "property": "band gap and magnetic moments under pressure", "method": {"name": "r²SCAN+U (U = 1.7 eV on Mn and 1 eV on V), from cells of slightly less and more volume with the shape and atoms relaxed, at 0 K", "program": "dft", "known_error": "In our tests of r²SCAN on nine mostly stiff crystals without moments, the gap's dE/d ln V was on average 1.0 eV from the measured one and its dE/dP 7 meV per GPa, though a soft crystal's error per GPa can be many times that, and those tests say nothing of a magnet's slopes."}, "notes": ["The remaining notes are on the crystal's structure and ground state.", "In our tests on oxides of divalent Mn or Ni, the gap in r²SCAN with a U was mostly too narrow, by up to 1.8 eV.", "r²SCAN+U can choose the wrong magnetic order, or give one to a crystal that really has none."], "caution": "The crystal's structure or ground state is in some doubt; see the notes after the results.", "values": {"gap_slope_with_pressure_meV_per_GPa": -56.4, "gap_slope_with_log_volume_eV": 4.25, "least_direct_gap_slope_with_log_volume_eV": 4.25, "log_moment_slope_with_log_volume": 0.1, "hydrostatic_bulk_modulus_GPa": 75.4}, "structure": {"cell": {"a": 5.187, "c": 22.362}, "sites": [["K", "4f", "1/3", "2/3", 0.6583], ["Mn", "2a", 0, 0, 0.25], ["Mn", "4f", "1/3", "2/3", 0.004], ["V", "4e", 0, 0, 0.08], ["C", "2c", "1/3", "2/3", 0.25], ["O", "4e", 0, 0, 0.1556], ["O", "6h", 0.0667, 0.4427, 0.25], ["O", "12i", 0.0101, 0.6893, 0.5548]], "relaxed_in": "r²SCAN+U (U = 1.7 eV on Mn and 1 eV on V)", "starting_structure": "a measured one from the Crystallography Open Database"}, "ground_state": {"method": "r²SCAN+U", "program": "dft", "energy_above_hull_meV_per_atom": 0, "band_gap_eV": 2.36, "magnetic_order": "antiferromagnetic", "kind_of_order_is_decided_in_this_method": false}, "notes_on_the_results": {"notes": ["With 2% less and more volume (steps of 0.02 in ln V), and the shape and atoms relaxed, in the same magnetic order, the pressure changes by +1.58 and −1.44 GPa, which is a bulk modulus of 75.4 GPa. Each 1% of volume changes a by 0.36% and c by 0.29%.", "The r²SCAN+U gap changes by −87 meV when squeezed and by +83 meV when stretched, so dE/d ln V is 4.25 eV and dE/dP is −56.4 meV per GPa.", "The gap stays direct, so the least direct gap has nearly the same slope.", "The integral of the spin density's size, which is 0.77 μB per atom, changes by −0.19% when squeezed and by +0.19% when stretched, so d ln m/d ln V is 0.10.", "The remaining notes are on the crystal's structure and ground state.", "The magnetic order is undecided, since the lowest states are too close to rank with confidence.", "The gap depends on the order: in r²SCAN+U and on the same k-points, another state, with a net moment of 5.0 μB per formula unit, has a gap that is 0.06 eV narrower."]}, "run_times": {"this_property": ["r²SCAN+U relaxation in a fixed cell, 7 runs (38 atoms, 98 k-points, spin-polarised): from 41 s (1 step) to 1.8 min (5 steps) on 16 vCPUs (AMD EPYC), summing to 9.1 min.", "r²SCAN+U single point with band energies, 3 runs (38 atoms, 98 k-points, bands at 19 k-points, spin-polarised): 51 to 64 s each on 16 vCPUs (AMD EPYC), summing to 2.8 min.", "Together these used 3.2 vCPU-hours."]}}